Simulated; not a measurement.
{"material": "amorphous Zr₆₇Hf₃₃ oxide", "nominal_atomic_percent": {"Hf": 11.0, "O": 66.67, "Zr": 22.33}, "how_its_cells_were_made": "The learned potential PET-MAD-S 1.6 cooled 6 melts of about 100 atoms (starting temperature 4200 to 4500 K) at 93 to 99 K/ps, with its pressure corrected to DFT's, to 45% of their starting temperature, and then to 300 K in a few ps. VASP, in r²SCAN+rVV10 without spin, then relaxed each glass's atoms and volume at 0 K. Springs kept the hot anions from pairing. So fast a quench leaves more disorder than a real glass has, and the composition may really crystallise or unmix.", "cell": "Number 4 of 6. One cell's values scatter about the glass's.", "atoms_in_the_cell": {"Hf": 11, "O": 66, "Zr": 22}, "structure": {"method": "A learned potential's quench, last relaxed in r²SCAN+rVV10 by our DFT code.", "cubic_cell_side_angstrom": 10.634, "positions_angstrom": {"Hf": [[0.23, 3.46, 1.08], [5.7, 4.86, 1.35], [8.59, 5.48, 3.28], [5.34, 6.16, 5.23], [7.2, 8.41, 7.78], [1.14, 0.15, 5.5], [7.83, 10.38, 10.4], [10.48, 9.13, 8.2], [2.61, 7.79, 6.83], [0.67, 2.5, 7.55], [6.6, 1.81, 3.06]], "O": [[1.5, 7.76, 2.92], [1.74, 4.37, 10.53], [10.49, 2.54, 9.61], [1.83, 6.78, 5.33], [8.33, 5.69, 8.78], [8.89, 9.42, 6.93], [3.33, 3.35, 4.57], [10.63, 7.21, 0.21], [4.96, 4.61, 6.39], [2.23, 1.67, 6.33], [8.69, 8.29, 9.18], [7.7, 1.76, 9.77], [3.43, 9.59, 7.08], [1.49, 3.91, 2.68], [9.01, 7.51, 3.37], [4.23, 9.41, 9.85], [4.35, 5.26, 10.15], [6.21, 8.96, 0.77], [2.24, 4.0, 7.84], [5.3, 9.08, 3.49], [8.56, 1.54, 3.76], [0.84, 3.81, 5.61], [3.44, 9.02, 1.59], [4.52, 1.23, 10.18], [0.67, 0.31, 7.68], [7.67, 6.27, 1.52], [6.5, 9.38, 6.15], [8.53, 4.26, 4.97], [4.32, 7.85, 5.53], [2.19, 1.75, 9.12], [4.63, 1.13, 7.13], [6.81, 6.45, 3.97], [4.5, 1.13, 2.65], [3.66, 6.5, 7.98], [1.62, 9.67, 9.72], [6.73, 4.38, 10.35], [6.06, 1.01, 4.78], [9.9, 1.57, 1.25], [0.64, 10.13, 1.51], [1.05, 1.47, 3.75], [10.6, 5.68, 3.89], [3.8, 5.96, 3.86], [10.11, 1.51, 5.89], [6.72, 6.48, 6.84], [8.65, 9.23, 1.31], [9.75, 3.84, 7.64], [5.11, 6.78, 1.75], [6.14, 7.19, 9.24], [2.86, 9.86, 4.52], [9.68, 10.47, 9.63], [1.08, 7.3, 8.24], [4.17, 3.5, 1.51], [2.67, 7.13, 10.57], [10.29, 9.82, 4.33], [9.5, 3.8, 2.55], [6.65, 3.8, 2.79], [7.56, 1.38, 6.88], [0.87, 8.88, 6.3], [9.54, 6.83, 6.19], [7.78, 9.85, 3.64], [4.71, 3.25, 8.58], [7.11, 3.72, 7.86], [1.98, 1.99, 1.0], [9.58, 4.73, 0.15], [6.8, 0.75, 1.38], [6.65, 10.13, 8.8]], "Zr": [[8.16, 0.15, 5.53], [2.81, 2.25, 2.92], [7.09, 8.25, 2.65], [3.42, 3.14, 10.29], [3.68, 3.03, 6.69], [2.11, 5.82, 9.16], [0.65, 0.76, 10.43], [8.61, 3.58, 9.4], [10.15, 2.94, 4.36], [1.93, 5.01, 4.32], [4.66, 7.57, 10.58], [6.3, 1.73, 8.28], [8.79, 6.67, 10.49], [8.58, 5.24, 6.74], [3.28, 0.07, 8.71], [5.77, 5.18, 8.51], [3.47, 8.05, 3.45], [4.81, 10.14, 5.41], [10.58, 7.66, 4.66], [4.85, 10.49, 1.06], [9.55, 10.59, 2.57], [1.41, 8.37, 0.97]]}}, "density": {"method": "The volume that VASP's r²SCAN+rVV10 gave after the learned potential's quench.", "known_error": "It was 4% from the measured density (root mean square) in 45 oxide glasses and dense films.", "g_per_cm3": 6.94}, "thermal_conductivity": {"method": "Calculated by the harmonic theory of Allen and Feldman, in r²SCAN+rVV10 without spin, by our plane-wave PAW DFT code. That relaxed the cell's atoms again at its volume, to 0.003 eV/Å, and found its force constants by perturbation theory, at 500 eV and Γ. They were interpolated to 4×4×4 wavevectors, with the long-ranged forces of the Born charges. A mode's diffusivity sums its couplings to the others by the heat flux, and we gave that sum's delta function a Gaussian's standard deviation of 1.1 meV, which is four spacings of the lower half of the modes. The modes have Bose–Einstein statistics, and the structure is frozen at every temperature. Anharmonicity, the long free paths of sound waves, any electrons' heat and a film's interfaces are left out.", "known_error": "It usually reads low, and it failed its check on films. For about 55 bulk oxide glasses at room temperature, it gave a median 0.8 of the measured value, and 0.65 to 1.1 for eight in ten. About a quarter of those were measured as diffusivities, which we multiplied by our own heat capacities. For 19 oxide and nitride films the median was 0.8 too, but that range was 0.5 to 1.6, and it predicted the changes between one laboratory's films no better than assuming none. In–Zn and In–Ga–Zn oxides read 0.45 to 0.75, and no oxide of Hf or Zr could be checked. Other temperatures are nearly unchecked, and the cold values can be much lower still, as Si₃N₄'s was at 100 K.", "at_300_k_w_per_m_k": 0.999, "along_x_y_and_z_at_300_k_w_per_m_k": [0.962, 1.04, 0.995], "by_temperature_w_per_m_k": {"100 K": 0.482, "150 K": 0.68, "200 K": 0.824, "250 K": 0.927, "300 K": 0.999, "400 K": 1.09, "500 K": 1.14, "600 K": 1.17}}, "dielectric_response": {"method": "Perturbation theory in r²SCAN+rVV10 by our DFT code, on a shifted 2×2×2 mesh, with the ions' part from the harmonic modes at Γ. One soft mode can dominate that part in a cell.", "known_error": "These weren't themselves checked against measurements. In 356 oxide cells both constants were a median 2% above those of a method in VASP, whose static constant erred by about 25% against measured oxides. That one was 1.6 to 1.8 times too high for five of nine films with much La or Zr, and only 0.4 to 0.6 of the four highest measured constants, those of Nb₂O₅, SrTa₂O₆, LaLuO₃ and a bismuth borate.", "electronic_dielectric_constant": 4.72, "static_dielectric_constant": 24.1, "mean_born_charges_e": {"Hf": 5.09, "O": -2.57, "Zr": 5.16}}, "run_times": ["r²SCAN+rVV10 relaxation, perturbation theory with a field and Allen–Feldman sums in our DFT code (99 atoms): 632 s on 16 vCPUs (AMD EPYC)."]}